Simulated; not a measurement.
{"material": "amorphous Sb₃₁Te₄₅Se₂₄", "family": "selector and phase-change alloys", "design": {"base": "Te", "second": "Se", "second_percent": 24, "third": "Sb", "third_percent": 31, "fourth": null, "fourth_percent": 0}, "nominal_atomic_percent": {"Sb": 31.0, "Se": 24.0, "Te": 45.0}, "method": "One cell of this glass, which learned potentials quenched from the melt and DFT then relaxed. One cell's values scatter about the glass's. The melts were cooled under a load, which was chosen to bring six trial glasses near their measured densities. So fast a quench leaves more disorder than a real glass has, and the composition may really crystallise or unmix. VASP then calculated the cells in r²SCAN+rVV10 at one k-point, without spin. A cell counts as relaxed if no force is over 0.15 eV/Å. A learned potential proposes how the ions follow a strain or a field, and directions in which it slides are pinned. That can leave one cell's modulus a fifth too high. The moduli are Voigt's averages, an upper bound. Neighbours are counted within 0.4 Å of the sum of their covalent radii but not across four-membered rings, and their means are over the atoms. The mean bond length averages each kind of bond's median. The formation energy is from the elements' crystals and molecules, whose runs had their own cutoff and k-meshes, with no correction. The electrons' responses are plain r²SCAN's. The spectrum is of independent electrons on a finer mesh, with the empty bands raised by HSE06's shift. Tauc's line is fitted where α is 100,000 to 400,000 per cm. The index is at 1550 nm, from that spectrum alone. The index leaves out the defects' absorption, below the Tauc gap or under 0.25 eV in r²SCAN. A nearly gapless cell's index can be a fifth from the others'.", "check_against_measurements": {"summary": "Against measurements on chalcogenide films and glasses, this method's mean error, and its root-mean-square error in a change, were: density 3% low and 4% (32 cases, and 1 with no value); Young's modulus 14% low and 20% (32 cases); index 7% high and 11% (18 cases); dielectric constant κ 4% high and 24% (8 cases, and 2 with no value); Tauc gap 22% low and 29% (27 cases). Over amorphous materials of all sorts, they were 1% high and 2% for 50 bond lengths, and 1% high and 13% for 53 coordination numbers. Between like materials the Tauc gap did no better than predicting no change. There were too few cases to judge dielectric constant κ. No formation energy or thermal conductivity was compared.", "properties": {"density": {"bar": "met", "least_change_taken_as_resolved": "10%"}, "Young's modulus": {"bar": "missed, with an error in a change of 20%, against a bar of 13% and 44% for predicting no change", "least_change_taken_as_resolved": "22%"}, "refractive index": {"bar": "missed, with an error in a change of 11%, against a bar of 3.5% and 22% for predicting no change", "least_change_taken_as_resolved": "13%"}, "mean bond length": {"bar": "missed, with an error in a change of 2.7% among films, against a bar of 2% and 22% for predicting no change", "least_change_taken_as_resolved": "4%"}, "mean coordination number": {"bar": "missed, with an error in a change of 13% (15% among films), against a bar of 10% and 69% for predicting no change", "least_change_taken_as_resolved": "17%"}}, "failed": {"Tauc gap, between like materials": "an error in a change of 29%, against a bar of 9% and 24% for predicting no change"}}, "atoms_in_the_cell": {"Sb": 32, "Se": 25, "Te": 46}, "density_g_per_cm3": 5.574, "youngs_modulus_gpa": 17.398, "mean_coordination": 2.408, "mean_bond_length_angstrom": 2.771, "formation_energy_ev_per_atom": -0.051, "bulk_modulus_gpa": 17.023, "shear_modulus_gpa": 6.542, "failures": [], "structure_from_the_learned_potential": {"cubic_cell_side_angstrom": 14.967, "positions_angstrom": {"Sb": [[5.961, 0.32, 3.774], [10.759, 4.986, 2.763], [6.179, 5.682, 8.381], [5.696, 9.539, 11.571], [8.746, 7.853, 0.322], [5.797, 0.863, 11.959], [12.439, 6.034, 10.329], [13.545, 7.736, 13.725], [5.338, 4.599, 0.04], [1.923, 9.979, 12.466], [1.189, 1.486, 2.901], [12.097, 0.038, 9.018], [14.761, 2.914, 8.996], [8.086, 8.988, 7.608], [14.924, 3.986, 12.85], [12.482, 7.654, 4.886], [2.411, 9.802, 8.338], [12.525, 12.743, 14.441], [8.293, 3.456, 12.771], [1.833, 5.277, 1.51], [4.759, 9.095, 5.349], [2.838, 12.687, 3.669], [14.357, 9.73, 1.95], [0.955, 14.45, 7.833], [14.103, 11.924, 10.552], [7.524, 11.479, 0.901], [0.316, 10.353, 5.159], [5.181, 2.042, 7.11], [4.603, 8.449, 0.693], [8.491, 12.171, 4.635], [13.0, 2.276, 5.076], [7.944, 3.929, 5.234]], "Se": [[4.227, 0.508, 9.67], [9.686, 11.581, 2.373], [8.844, 10.075, 13.97], [11.319, 4.254, 5.268], [14.855, 10.077, 7.659], [3.503, 8.197, 11.261], [12.379, 2.453, 8.048], [5.507, 8.542, 8.074], [0.514, 12.92, 4.848], [8.19, 4.636, 2.633], [6.432, 14.858, 6.336], [13.438, 13.806, 7.145], [12.311, 9.431, 0.346], [3.531, 11.192, 6.376], [1.13, 1.911, 6.932], [12.77, 3.631, 11.363], [8.205, 9.624, 5.066], [5.498, 3.236, 4.677], [14.252, 7.273, 3.011], [2.498, 2.753, 1.045], [6.831, 9.064, 1.99], [7.18, 6.336, 6.049], [6.101, 12.552, 3.477], [10.279, 7.409, 3.575], [7.291, 3.15, 8.15]], "Te": [[1.65, 13.553, 1.203], [8.324, 6.5, 10.198], [10.303, 9.692, 10.853], [0.103, 0.326, 10.395], [3.246, 0.46, 4.713], [1.428, 6.401, 9.234], [11.278, 14.836, 4.756], [4.675, 14.174, 0.659], [2.978, 5.292, 7.207], [10.63, 6.75, 12.983], [13.183, 2.465, 2.187], [0.046, 12.496, 13.173], [9.754, 1.643, 11.152], [8.804, 14.187, 14.18], [3.044, 9.636, 2.859], [0.56, 4.021, 4.079], [2.563, 7.255, 5.271], [10.544, 4.284, 14.298], [1.186, 8.43, 14.941], [0.007, 1.382, 14.008], [4.727, 10.967, 13.829], [7.283, 1.529, 14.698], [10.903, 1.209, 1.023], [5.393, 3.908, 11.419], [14.058, 5.789, 7.858], [10.276, 5.252, 8.703], [11.369, 9.381, 8.297], [13.779, 13.18, 1.934], [3.098, 2.699, 10.396], [10.568, 12.025, 7.503], [7.811, 11.772, 8.25], [7.013, 13.026, 12.284], [8.18, 14.726, 9.883], [12.488, 10.47, 4.516], [13.852, 5.204, 0.211], [14.488, 9.113, 10.963], [2.971, 5.368, 13.759], [5.307, 11.881, 9.921], [9.721, 0.087, 7.375], [3.466, 0.214, 13.347], [2.286, 12.034, 10.128], [12.396, 0.545, 13.391], [6.632, 6.807, 13.671], [4.649, 5.93, 2.453], [11.205, 12.269, 11.307], [9.247, 1.194, 3.459]]}}, "structure_relaxed_by_dft": {"cubic_cell_side_angstrom": 15.179, "positions_angstrom": {"Sb": [[6.144, 0.471, 3.66], [11.083, 5.392, 2.972], [6.244, 5.875, 8.363], [5.949, 9.685, 11.762], [8.799, 7.938, 0.443], [5.589, 1.038, 11.867], [12.413, 6.045, 10.924], [13.89, 8.053, 14.087], [5.435, 4.664, 0.113], [2.188, 10.067, 12.818], [1.152, 1.623, 2.98], [12.156, 15.172, 9.022], [14.738, 2.887, 9.309], [8.082, 9.071, 7.524], [15.164, 4.051, 12.998], [12.925, 7.891, 5.161], [2.075, 9.788, 8.897], [12.809, 12.919, 14.823], [8.399, 3.424, 12.884], [1.811, 5.433, 1.449], [4.64, 9.21, 5.299], [2.955, 13.121, 3.783], [14.442, 10.022, 2.242], [0.796, 14.569, 8.046], [14.282, 11.986, 10.979], [7.714, 11.594, 0.833], [0.746, 10.614, 5.419], [5.373, 2.121, 7.02], [4.712, 8.585, 0.721], [8.512, 12.279, 4.579], [13.21, 2.381, 5.024], [8.237, 4.039, 5.311]], "Se": [[4.184, 0.645, 9.576], [9.812, 11.638, 2.378], [9.028, 10.063, 14.172], [11.623, 4.427, 5.377], [15.008, 10.549, 7.811], [3.748, 8.372, 11.454], [12.402, 2.491, 8.209], [5.529, 8.617, 8.098], [0.619, 13.18, 4.944], [8.524, 4.916, 2.763], [6.497, 15.06, 6.165], [13.55, 14.127, 7.093], [12.503, 9.592, 0.538], [3.312, 11.135, 6.504], [1.06, 1.899, 7.341], [12.872, 3.617, 11.752], [7.998, 9.762, 4.97], [5.81, 3.321, 4.605], [14.454, 7.47, 3.115], [2.483, 2.867, 1.118], [6.932, 9.21, 2.012], [7.256, 6.42, 6.036], [6.283, 12.882, 3.271], [10.569, 7.668, 4.123], [7.414, 3.213, 8.154]], "Te": [[1.673, 13.888, 1.305], [8.446, 6.876, 10.206], [10.46, 9.486, 10.892], [14.954, 15.177, 10.629], [3.272, 0.684, 4.708], [1.842, 6.183, 9.176], [11.174, 15.08, 4.78], [4.506, 14.39, 0.408], [3.3, 5.284, 6.946], [10.77, 6.676, 13.307], [13.141, 2.591, 2.165], [0.128, 12.473, 13.574], [9.958, 1.453, 11.486], [8.721, 14.436, 14.336], [3.169, 9.959, 2.794], [0.35, 4.101, 4.156], [2.529, 7.285, 5.17], [10.535, 4.192, 14.555], [1.237, 8.629, 0.095], [0.07, 1.494, 14.286], [5.017, 11.202, 13.947], [7.161, 1.575, 14.756], [11.017, 1.059, 1.037], [5.204, 3.94, 11.467], [14.537, 5.589, 8.155], [10.331, 5.062, 9.287], [11.363, 9.361, 8.273], [13.986, 13.341, 2.136], [3.132, 3.025, 9.782], [10.667, 12.041, 7.653], [7.904, 11.887, 8.165], [7.213, 13.254, 12.297], [8.229, 15.05, 10.128], [12.869, 10.701, 4.637], [14.094, 5.378, 0.104], [0.084, 8.999, 11.056], [3.058, 5.398, 13.998], [5.372, 11.926, 9.954], [9.847, 15.146, 7.256], [3.335, 15.17, 13.202], [2.598, 12.186, 10.417], [12.71, 0.488, 13.736], [6.756, 6.841, 13.954], [4.667, 6.108, 2.426], [11.545, 12.059, 11.615], [9.198, 1.315, 3.437]]}}, "run_times": ["melt and quench on a learned NEP in LAMMPS, and an anneal on PET-MAD-S 1.6, 6 runs (97 to 103 atoms): 653 to 1,347 s each on 4 vCPUs (AMD EPYC).", "r²SCAN+rVV10 relaxation in VASP, 6 runs (97 to 103 atoms): 1,277 to 3,151 s each on 16 vCPUs (AMD EPYC, Intel Xeon).", "r²SCAN response to a field in VASP, with no result, 2 runs: 133 to 151 s each on 16 vCPUs (AMD EPYC).", "r²SCAN+rVV10 elastic constants in VASP, 6 runs (97 to 103 atoms): 977 to 1,785 s each on 16 vCPUs (AMD EPYC, Intel Xeon).", "HSE06 levels in VASP, 4 runs (97 to 103 atoms): 244 to 491 s each on 16 vCPUs (AMD EPYC, Intel Xeon).", "r²SCAN optical spectrum in VASP, 4 runs (97 to 103 atoms): 528 to 856 s each on 16 vCPUs (AMD EPYC, Intel Xeon).", "r²SCAN response to a field in VASP, 2 runs (97 to 103 atoms): 3,124 to 3,688 s each on 16 vCPUs (AMD EPYC).", "r²SCAN+rVV10 force constants in VASP, 2 runs (97 to 103 atoms): 832 to 1,071 s each on 16 vCPUs (AMD EPYC)."]}